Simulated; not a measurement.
{"formula": "La4IrTe2S", "space_group": "P2/m", "property": "orbital make-up of the electronic states", "method": {"name": "r²SCAN+rVV10, with Löwdin's projections of the states", "program": "our DFT code", "known_error": "In our tests on 61 crystals, our DFT code and VASP agreed within 0.05 eV on a centre and 1 point on a share nine times in ten, but another choice of orbitals often changes a share by 10 to 60% of itself, and typically moves a centre by 0.1 eV, or by 0.3 for an early metal's d and 0.7 for a metal's p."}, "notes": ["Our DFT code projects the states on free atoms' orbitals, made orthogonal by Löwdin's method, and our own script averages over energy, so counts and shares are approximate.", "A shell's centre is the mean energy of the middle 80% of its filled states, over all its element's atoms, and its marks are the means around their 10% and 90% points. Its count includes its share of the bonds, so a formally empty shell has one too.", "Energies are from the Fermi level, and states are counted down to −12 eV, or −17 for La 5d, Te 5s, Te 5p and S 3p. A shell may have gaps between its marks, so its centre is a mean and needn't be a level. Weight in a distant band can pull a mark far out, and the centre too.", "Densities of states are of both spins, and are converged to about 5%, except beside narrow peaks and in dips. Those at the Fermi level are averaged over about 0.1 eV, so beside a steep edge they take in its tail.", "The rest of the states lies in shells that aren't named, such as most elements' outer s, or in no orbital, as between the atoms. Most metals' empty p shells aren't projected on, so their neighbours' counts and shares take in part of that weight.", "The d shell of La is wide enough to take in part of the neighbours' states, so its weight in the filled states and at the Fermi level can be too high.", "The f shell of La is empty in the free atom, so its count is mixed in from other states, and its weight in the filled states and at the Fermi level depends much on the projection.", "These states are calculated without spin–orbit coupling, which would split Ir 5d and Te 5p."], "structure": {"cell": {"a": 7.62, "b": 4.264, "c": 7.873, "beta": 109.45}, "sites": [["La", "2m", 0.2603, 0, 0.778], ["La", "2n", 0.2192, 0.5, 0.2057], ["Ir", "1a", 0, 0, 0], ["Te", "1f", 0, 0.5, 0.5], ["Te", "1g", 0.5, 0, 0.5], ["S", "1e", 0.5, 0.5, 0]], "relaxed_in": "r²SCAN+rVV10", "starting_structure": "a calculated one from the Alexandria database"}, "values": {"filled_shells": {"La 5d": {"electrons_per_atom": 2.1, "centre_eV": -2.79, "lower_mark_eV": null, "upper_mark_eV": -0.2}, "La 4f": {"electrons_per_atom": 0.2, "centre_eV": -2.38, "lower_mark_eV": -4.1, "upper_mark_eV": -0.2}, "Ir 5d": {"electrons_per_atom": 8.0, "centre_eV": -2.6, "lower_mark_eV": -3.3, "upper_mark_eV": -2.1}, "Te 5s": {"electrons_per_atom": 1.6, "centre_eV": -11.7, "lower_mark_eV": -11.9, "upper_mark_eV": -11.5}, "Te 5p": {"electrons_per_atom": 4.4, "centre_eV": -3.38, "lower_mark_eV": -4.4, "upper_mark_eV": -2.3}, "S 3p": {"electrons_per_atom": 4.6, "centre_eV": -4.41, "lower_mark_eV": -4.9, "upper_mark_eV": -3.4}}, "states_at_the_fermi_level_per_eV_per_atom": 0.72, "mean_states_per_eV_per_atom_in_ranges_from_the_fermi_level": {"−1.5 to 0 eV": 0.25, "−0.3 to 0 eV": 0.84, "0 to 0.3 eV": 0.65, "0 to 1.5 eV": 0.76}, "shares_at_the_fermi_level_percent": {"La 5d": 70, "La 4f": 7, "Te 5p": 4, "Ir 5d": 3, "S 3p": 1, "the rest": 14}, "states_at_the_fermi_level_per_eV_per_atom_of_its_element": {"La 5d": 1.02, "La 4f": 0.1, "Ir 5d": 0.2, "Te 5s": 0.01, "Te 5p": 0.11, "S 3p": 0.059}}, "ground_state": {"method": "r²SCAN+rVV10", "program": "our DFT code", "energy_above_hull_meV_per_atom": 19, "magnetic_order": "none"}, "notes_on_the_results": {"notes": ["Part of La 5d lies far down, among the s bands, which pull its lower mark down to −6.8 eV, so that isn't given as a value.", "Within 1.5 eV of the Fermi level the density of states, per eV and atom and averaged over about 0.1 eV, is highest (1.77) at the upper end of that range. Unaveraged, it is under 0.002, as in a gap or a very light band, from about −1.68 to −0.88 eV."]}, "run_times": {"this_property": ["Our DFT code, r²SCAN+rVV10 single point with density of states (8 atoms, 200 k-points, 1,296-point k-mesh for the density of states): 54 s on 16 vCPUs (AMD EPYC)."]}}